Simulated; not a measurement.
{"formula": "Y3Hf3CoTe2", "space_group": "P-62m", "property": "plasma frequency and Fermi velocity", "method": {"name": "r²SCAN", "program": "The DFT code and BoltzTraP2 26.3.1", "known_error": "In our tests on 28 metals, its plasma frequencies missed the measured ones by 13% in the median and were mostly too high, most of all in the magnets Fe and FeSn, at 1.7 and 2.6 times the measured."}, "notes": ["BoltzTraP2 interpolated the bands from 108 irreducible k-points. The sums over the Fermi surface are at 300 K, without spin–orbit coupling. The plasma frequency is Drude's, unscreened. All electrons are taken to have one mean free path λ, which isn't calculated. Correlations that make electrons heavier are left out."], "structure": {"cell": {"a": 7.935, "c": 3.918}, "sites": [["Y", "3f", 0.3947, 0, 0], ["Hf", "3g", 0.7816, 0, 0.5], ["Co", "1a", 0, 0, 0], ["Te", "2d", "1/3", "2/3", 0.5]], "relaxed_in": "r²SCAN", "starting_structure": "a calculated one from the Open Quantum Materials Database"}, "values": {"plasma_frequency_eV": 2.21, "rms_fermi_velocity_1e5_m_per_s": 2.39, "resistivity_times_mean_free_path_1e-16_ohm_m2": 25.6, "lowest_plasma_frequency_eV": 1.45, "highest_plasma_frequency_eV": 3.22, "resistivity_times_mean_free_path_along_best_axis_1e-16_ohm_m2": 12.2, "resistivity_times_mean_free_path_along_worst_axis_1e-16_ohm_m2": 57.4}, "ground_state": {"method": "r²SCAN", "program": "dft", "energy_above_hull_meV_per_atom": 117, "magnetic_order": "none"}, "notes_on_the_results": {"notes": ["The plasma frequency is 1.45 eV in the ab plane and 3.22 along c, with a root mean square of 2.21. On their own k-mesh, these sums have 0.77 states per eV and atom at the Fermi level.", "The resistivity times λ is 57.4 × 10⁻¹⁶ Ω m² in the ab plane and 12.2 along c, with a harmonic mean of 25.6."]}, "run_times": {"this_property": ["r²SCAN single point with band energies (9 atoms, 250 k-points, bands at 49 k-points): 40 s on 4 vCPUs (Intel Xeon).", "r²SCAN single point with band energies, 2 runs (9 atoms, 250 k-points): 12 s (bands at 108 k-points) and 24 s (bands at 320 k-points) on 16 vCPUs (AMD EPYC).", "BoltzTraP2, band interpolation and Boltzmann transport, 2 runs (9 atoms, 7 bands): 3 s (49 irreducible k-points) and 3 s (108 irreducible k-points) on 4 vCPUs (Intel Xeon).", "Together these used 13 vCPU-minutes."]}}